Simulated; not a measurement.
{"formula": "MnTiO4", "space_group": "P2/c", "property": "electric field gradients and quadrupole couplings", "method": {"name": "r²SCAN+U (U = 1.7 eV on Mn and 1.4 eV on Ti)", "program": "dft", "known_error": "In our tests on 74 crystals, none a known magnet or with a U, 83 quadrupole couplings lay typically 10% from the measured ones, but small ones can be far off, and in four salts with nearly degenerate d orbitals Fe's Mössbauer splittings were mostly 1.6 to 3 times too large."}, "notes": ["The gradients are for atoms at rest. Vzz is the tensor's principal value of largest size. A coupling is the size of eQVzz/h, for the isotope's tabulated quadrupole moment Q (Stone, IAEA, INDC(NDS)-0833, 2021). A site's number counts its element's sites in the structure's order.", "The gradients are those of the magnetic state, whose order, uneven filling of the orbitals or slight distortion can give a site a gradient or an asymmetry that the structure's symmetry forbids. Where it makes a site's atoms differ, the largest is given. An NQR line leaves out the hyperfine field of that order, which would split it.", "The remaining notes are on the crystal's structure and ground state.", "In our tests on oxides, the gap in r²SCAN with a U missed measured ones by 0.5 eV on average, and was about as often too wide as too narrow.", "r²SCAN+U can choose the wrong magnetic order, or give one to a crystal that really has none."], "caution": "Some of these results are doubtful; see the notes after them.", "structure": {"cell": {"a": 4.419, "b": 5.4, "c": 4.886, "beta": 91.41}, "sites": [["Mn", "2e", 0, 0.1435, 0.25], ["Ti", "2f", 0.5, 0.6567, 0.25], ["O", "4g", 0.2254, 0.1125, 0.9263], ["O", "4g", 0.2655, 0.3798, 0.4143]], "relaxed_in": "r²SCAN+U (U = 1.7 eV on Mn and 1.4 eV on Ti)", "starting_structure": "a calculated one from the Alexandria database"}, "values": {"sites": {"Mn": {"Vzz_1e21_V_per_m2": 0.66, "asymmetry": 0.91, "Vzz_axis": "towards a neighbouring O", "isotope": "55Mn", "quadrupole_coupling_size_MHz": 5.26, "highest_NQR_line_MHz": 1.41}, "Ti": {"Vzz_1e21_V_per_m2": -3.08, "asymmetry": 0.95, "isotope": "49Ti", "quadrupole_coupling_size_MHz": 18.4, "highest_NQR_line_MHz": 3.56}, "O1": {"Vzz_1e21_V_per_m2": -8.67, "asymmetry": 0.22, "isotope": "17O", "quadrupole_coupling_size_MHz": 5.37, "highest_NQR_line_MHz": 1.6}, "O2": {"Vzz_1e21_V_per_m2": 6.92, "asymmetry": 0.57, "isotope": "17O", "quadrupole_coupling_size_MHz": 4.28, "highest_NQR_line_MHz": 1.22}}}, "ground_state": {"method": "r²SCAN+U", "program": "dft", "energy_above_hull_meV_per_atom": 28, "magnetic_order": "antiferromagnetic"}, "notes_on_the_results": {"notes": ["By Löwdin's projections, Mn's d orbitals hold 4.93 electrons, and dxy + dx²−y² − (dxz + dyz)/2 − dz² is +0.02, with z along the axis of Vzz. These counts move charge from anions to cations, so they compare only between sites with like neighbours, and to about 0.03 electron. A positive imbalance makes Vzz more positive, but uneven p orbitals, which aren't counted, often outweigh it.", "Where the asymmetry is near 1, Vzz's sign and axis say little.", "The remaining notes are on the crystal's structure and ground state.", "Another structure of this formula, one from Alexandria in space group P2_1/c, lies 9 meV per atom below the crystal."]}, "run_times": {"this_property": ["r²SCAN+U single point with electric field gradients (24 atoms, 180 k-points, spin-polarised): 17 s on 16 vCPUs (AMD EPYC).", "r²SCAN+U single point (24 atoms, 180 k-points, spin-polarised): 26 s on 16 vCPUs (AMD EPYC).", "Together these used 11 vCPU-minutes."]}}